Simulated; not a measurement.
{"formula": "CaBi2O5", "space_group": "Cmcm", "property": "electric field gradients and quadrupole couplings", "method": {"name": "r²SCAN", "program": "dft", "known_error": "In our tests on 74 crystals, 83 quadrupole couplings of various elements lay typically 10% from the measured ones, and within 25% four times in five, though small ones can be far off."}, "notes": ["The gradients are for atoms at rest. Vzz is the tensor's principal value of largest size. A coupling is the size of eQVzz/h, for the isotope's tabulated quadrupole moment Q (Stone, IAEA, INDC(NDS)-0833, 2021, and for Bi arXiv:2503.19488). A site's number counts its element's sites in the structure's order. The gradients are calculated with harder PAW data than usual, which can change the gradients at elements other than Bi by about a tenth.", "Spin–orbit coupling is left out, which can move the gradients at and beside Bi. In our tests it moved some heavy elements' by next to nothing, and Bi's in Bi₂Se₃ by over half."], "caution": "Some of these results are doubtful; see the notes after them.", "values": {"sites": {"Ca": {"Vzz_1e21_V_per_m2": 1.75, "asymmetry": 0.41, "isotope": "43Ca", "quadrupole_coupling_size_MHz": 1.73, "highest_NQR_line_MHz": 0.363}, "Bi": {"Vzz_1e21_V_per_m2": -18.8, "asymmetry": 0.47, "Vzz_axis": "at 36° to its shortest bond (to O)", "isotope": "209Bi", "quadrupole_coupling_size_MHz": 192, "highest_NQR_line_MHz": 31.4}, "O1": {"Vzz_1e21_V_per_m2": 10.8, "asymmetry": 0.4, "isotope": "17O", "quadrupole_coupling_size_MHz": 6.67, "highest_NQR_line_MHz": 1.94}, "O2": {"Vzz_1e21_V_per_m2": 9.35, "asymmetry": 0.61, "isotope": "17O", "quadrupole_coupling_size_MHz": 5.79, "highest_NQR_line_MHz": 1.63}, "O3": {"Vzz_1e21_V_per_m2": 12.0, "asymmetry": 0.41, "isotope": "17O", "quadrupole_coupling_size_MHz": 7.44, "highest_NQR_line_MHz": 2.16}}}, "structure": {"cell": {"a": 4.268, "b": 11.043, "c": 11.552}, "sites": [["Ca", "4c", 0, 0.194, 0.25], ["Bi", "8f", 0, 0.1346, 0.5679], ["O", "4c", 0, 0.7906, 0.25], ["O", "8f", 0, 0.0527, 0.1064], ["O", "8f", 0, 0.316, 0.0679]], "relaxed_in": "r²SCAN", "starting_structure": "a calculated one from the Alexandria database"}, "ground_state": {"method": "r²SCAN", "program": "dft", "energy_above_hull_meV_per_atom": 84, "magnetic_order": "none"}, "notes_on_the_results": {"notes": ["By Löwdin's projections, Bi's p orbital along the axis of Vzz holds 0.56 electrons, and the two across it 0.54 each on average. These counts move charge from anions to cations, so they compare only between sites with like neighbours, and to about 0.03 electron. In our tests an imbalance of under 0.2 electron followed the gradient poorly.", "At Ca, O1, O2 and O3, a coarser mesh of k-points may change the gradient by up to a quarter, or by 0.04 × 10²¹ V/m² where it is small.", "The remaining notes are on the crystal's structure and ground state.", "Another structure of this formula, one from the Materials Project in space group Pbca, lies 76 meV per atom below the crystal.", "By the formula's charges, its Bi has a partly filled s shell, so in the real crystal those ions may split into two valences and open a gap. In our tests BaBiO₃, SrBiO₃ and BiO₂ were metals with one Bi site, but had gaps in lower forms with two."]}, "run_times": {"this_property": ["r²SCAN single point with electric field gradients, 2 runs (16 atoms, 800 eV cutoff): 17 s (384 k-points) and 42 s (768 k-points) on 16 vCPUs (AMD EPYC).", "r²SCAN single point (16 atoms, 384 k-points): 16 s on 16 vCPUs (AMD EPYC).", "Together these used 20 vCPU-minutes."]}}